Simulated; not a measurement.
{"formula": "Pb2YUS6", "space_group": "R3", "property": "electric field gradients and quadrupole couplings", "method": {"name": "r²SCAN+rVV10", "program": "dft", "known_error": "In our tests on 74 crystals, none a known magnet or with a U, 83 quadrupole couplings lay typically 10% from the measured ones, but small ones can be far off, and in four salts with nearly degenerate d orbitals Fe's Mössbauer splittings were mostly 1.6 to 3 times too large."}, "notes": ["The gradients are for atoms at rest. Vzz is the tensor's principal value of largest size. A coupling is the size of eQVzz/h, for the isotope's tabulated quadrupole moment Q (Stone, IAEA, INDC(NDS)-0833, 2021). A site's number counts its element's sites in the structure's order.", "Spin–orbit coupling is left out, which can move the gradients at and beside Pb and U. In our tests it moved some heavy elements' by next to nothing, and Bi's in Bi₂Se₃ by over half.", "We haven't compared a gradient at Pb1 and Pb2 with measurement, so the known error doesn't cover it.", "The gradients are those of the magnetic state, whose order, uneven filling of the orbitals or slight distortion can give a site a gradient or an asymmetry that the structure's symmetry forbids. Where it makes a site's atoms differ, the largest is given. An NQR line leaves out the hyperfine field of that order, which would split it.", "The remaining notes are on the crystal's structure and ground state.", "A partly filled 5f shell has several states in r²SCAN, and a calculation can end in one that is up to 0.1 eV per atom above the lowest, with another gap and another ranking of the magnetic orders.", "The ground state's moments on uranium are the spins alone, without the orbital moments that spin–orbit coupling brings. The real moments on uranium, and their order, may be quite different, or they may vanish.", "r²SCAN puts the filled 5f levels of uranium too high and the empty ones too low, so the real gap may be much wider than r²SCAN's.", "With spin–orbit coupling a gap in r²SCAN+rVV10 is usually too narrow, so it needn't be nearer the real one than the gap without.", "r²SCAN+rVV10 can choose the wrong magnetic order, or give one to a crystal that really has none."], "values": {"sites": {"Pb1": {"Vzz_1e21_V_per_m2": 1.6, "asymmetry": 0.0}, "Pb2": {"Vzz_1e21_V_per_m2": 2.26, "asymmetry": 0.0}, "Y": {"Vzz_1e21_V_per_m2": 1.72, "asymmetry": 0.0}, "U": {"Vzz_1e21_V_per_m2": null}, "S1": {"Vzz_1e21_V_per_m2": 3.0, "asymmetry": 0.65, "Vzz_axis": "at 87° to its shortest bond (to U)", "isotope": "33S", "quadrupole_coupling_size_MHz": 5.03, "highest_NQR_line_MHz": 2.69}, "S2": {"Vzz_1e21_V_per_m2": 3.17, "asymmetry": 0.38, "Vzz_axis": "at 78° to its shortest bond (to U)", "isotope": "33S", "quadrupole_coupling_size_MHz": 5.31, "highest_NQR_line_MHz": 2.72}}}, "structure": {"cell": {"a": 7.153, "c": 17.985}, "sites": [["Pb", "3a", 0, 0, 0], ["Pb", "3a", 0, 0, 0.4968], ["Y", "3a", 0, 0, 0.2091], ["U", "3a", 0, 0, 0.7061], ["S", "9b", 0.0665, 0.3393, 0.7814], ["S", "9b", 0.069, 0.7121, 0.2829]], "relaxed_in": "r²SCAN+rVV10", "starting_structure": "a calculated one from the Alexandria database"}, "ground_state": {"method": "r²SCAN+rVV10", "program": "dft", "energy_above_hull_meV_per_atom": 44, "magnetic_order": "antiferromagnetic"}, "notes_on_the_results": {"notes": ["In 10²¹ V/m², Vzz comes out as +4.56 (asymmetry 0.00) at U. That isn't given as a value, since the f shell may be partly filled, and this calculation can't be relied on for which of its orbitals are filled.", "By Löwdin's projections, S1's p orbital along the axis of Vzz holds 1.51 electrons, and the two across it 1.56 each on average; S2's p orbital along the axis of Vzz holds 1.51 electrons, and the two across it 1.56 each on average. These counts move charge from anions to cations, so they compare only between sites with like neighbours, and to about 0.03 electron. In our tests an imbalance of under 0.2 electron followed the gradient poorly.", "The remaining notes are on the crystal's structure and ground state.", "The spins lie 7.2 Å or more apart and hardly couple, so they would be paramagnetic at all but the lowest temperatures."]}, "run_times": {"this_property": ["r²SCAN+rVV10 single point with electric field gradients (20 atoms, 81 k-points, spin-polarised): 60 s on 16 vCPUs (Intel Xeon).", "r²SCAN+rVV10 single point (20 atoms, 81 k-points, spin-polarised): 82 s on 16 vCPUs (Intel Xeon).", "Together these used 38 vCPU-minutes."]}}